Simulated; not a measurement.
{"formula": "C10H9N3O4", "space_group": "P-1", "property": "refractive index and optical absorption", "method": {"name": "r²SCAN+rVV10 by independent particles, moved to HSE06's gap, without excitons, local fields, phonons or spin–orbit coupling", "program": "dft", "known_error": "In our tests on three crystals of molecules or rare-gas atoms the refractive index was 6 to 9% too high, partly because their relaxed cells are denser than the measured ones."}, "notes": ["Local fields, which are strong in a molecule or a molecular ion, would lower the index most along its bonds, and can halve the birefringence, though they hardly changed a carbonate's.", "The onsets rest on HSE06's gap, which is too narrow in such crystals, and leave out excitons, which lower a real edge and so take back much of that error, or reverse it. In our two tests, that gap lay 0.3 and 0.4 eV above the measured edge of absorption.", "Coordinates of k are in the reciprocal axes of the conventional cell.", "The remaining notes are on the crystal's structure and ground state.", "In a crystal of molecules, the gap in r²SCAN+rVV10 was typically 35 to 45% narrower than by G₀W₀ in our tests."], "structure": {"cell": {"a": 7.638, "b": 7.843, "c": 8.843, "alpha": 71.05, "beta": 89.16, "gamma": 73.31}, "sites": [["C", "2i", 0.0068, 0.2241, 0.4608], ["C", "2i", 0.0313, 0.1038, 0.7588], ["C", "2i", 0.054, 0.7579, 0.3946], ["C", "2i", 0.0758, 0.6388, 0.6834], ["C", "2i", 0.2012, 0.5961, 0.3975], ["C", "2i", 0.2723, 0.5616, 0.2582], ["C", "2i", 0.2776, 0.4581, 0.5485], ["C", "2i", 0.4107, 0.3994, 0.2712], ["C", "2i", 0.4179, 0.2919, 0.5604], ["C", "2i", 0.4823, 0.2631, 0.4222], ["H", "2i", 0.0469, 0.9151, 0.1366], ["H", "2i", 0.0347, 0.6486, 0.799], ["H", "2i", 0.1178, 0.1037, 0.4578], ["H", "2i", 0.2166, 0.6623, 0.1409], ["H", "2i", 0.2715, 0.387, 0.7953], ["H", "2i", 0.3974, 0.8631, 0.9343], ["H", "2i", 0.4112, 0.8654, 0.5721], ["H", "2i", 0.4646, 0.3753, 0.1635], ["H", "2i", 0.4718, 0.1882, 0.6772], ["O", "2i", 0.0942, 0.2755, 0.0078], ["O", "2i", 0.2615, 0.8963, 0.9252], ["O", "2i", 0.2967, 0.0793, 0.203], ["O", "2i", 0.3841, 0.2307, 0.9766], ["N", "2i", 0.2027, 0.0136, 0.7708], ["N", "2i", 0.2113, 0.4874, 0.685], ["N", "2i", 0.2557, 0.1931, 0.0651]], "relaxed_in": "r²SCAN+rVV10", "starting_structure": "a measured one from the Crystallography Open Database"}, "values": {"refractive_index_at_long_wavelengths": 1.9, "electronic_permittivity": 3.63, "refractive_index_at_589_nm": 2.02, "refractive_index_at_589_nm_by_polarisation": {"at 33° from b": 1.57, "at 23° from c": 2.08, "at 58° from a": 2.35}, "birefringence_at_long_wavelengths": 0.605, "birefringence_at_589_nm": 0.779, "abbe_number": 8.0, "onset_of_direct_absorption_at_1_per_μm_eV": 3.14, "onset_above_band_gap_eV": 0.02, "onset_of_direct_absorption_at_10_per_μm_eV": 3.14, "direct_absorption_at_589_nm_per_μm": 0, "efficiency_of_an_ideal_solar_cell_0.5_μm_thick_by_direct_absorption_percent": 3.1}, "ground_state": {"method": "r²SCAN+rVV10", "program": "dft", "energy_above_hull_meV_per_atom": 417, "magnetic_order": "none"}, "notes_on_the_results": {"notes": ["Every transition is moved up by 0.73 eV, which makes the least direct gap 3.14 eV, as in HSE06. That is also its band gap, to within 0.02 eV.", "The transition across r²SCAN+rVV10's least direct gap, at a point near k = (0, 0.2, 0.33), is weak: its Kane energy 2|p|²/m is 0.83 eV, as a mean over polarisations. The first transition at that point whose mean Kane energy is 1 eV or more lies 1.25 eV higher. But absorption is strong just above that gap, so the transition across the least direct gap doesn't describe the edge.", "Some polarisation reaches 1 per μm at 3.14 eV, and at 3.51 eV all of them do, a spread of 0.36 eV. The first polarisation lies at 63° from c and the last at 19° from b, 83° apart.", "Up to 10 eV, the mean ε₂, smoothed by 0.1 eV, has 5 peaks, of which the lowest in energy and the most prominent are 3.1 at 3.3 eV, 3.1 at 3.9 eV, 3.4 at 4.4 eV and 4.5 at 6.4 eV.", "Sunlight (AM1.5G) offers 1.3 mA/cm² above the band gap of 3.13 eV, of which a film 500 nm thick on a mirror, with no reflection at its front, absorbs 1.2. With only the radiative loss of a perfect absorber with that gap, a film's efficiency would be 3.1%.", "The remaining notes are on the crystal's structure and ground state.", "Its volume ends 7% smaller than in the measured structure from which it began. The calculation leaves out thermal and zero-point expansion."]}, "run_times": {"this_property": ["HSE06 single point with band energies (52 atoms, 3×3×3 k-mesh, bands at 8 k-points): 34 s on 32 vCPUs (Intel Xeon).", "r²SCAN+rVV10 single point with independent-particle optics (52 atoms, 45 k-points, 208 bands, k·p interpolation between the k-points): 52 s on 16 vCPUs (Intel Xeon).", "r²SCAN+rVV10 single point with independent-particle optics (52 atoms, 45 k-points, 1 k-point for the optics, 67 empty bands): 54 s on 16 vCPUs (Intel Xeon).", "Together these used 46 vCPU-minutes."]}}